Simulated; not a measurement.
{"step": "RuCl2(CO)3* + Al* → RuCl(CO)3* + AlCl*", "face": "Ru(0001)", "about": "Part of a network of reactions for the thermal atomic layer deposition of Ru on itself. The slab was cut from the crystal at rev-vdW-DF2's lattice (a = 2.711, c = 4.276 Å), and is 6.4 Å thick, with its lowest 50% of atoms held. In rev-vdW-DF2's tests of this slab with Cl, CO and an adatom, a finer k-mesh than the energies' moved an energy of adsorption by up to 0.01 eV (0.5%), a wider cell (where the site was the same) by 0.01 eV (0.6%), and more held layers by 0.07 eV (3.3%), where the percentages are of those energies' mean size.", "method": "Plane-wave PAW DFT in our DFT code. rev-vdW-DF2 made the structures and vibrations, from starts that learned potentials proposed, and r²SCAN+rVV10, optB88-vdW and RPBE are single points on those structures. optB88-vdW is close kin to rev-vdW-DF2, so their agreement shows little, and RPBE has no dispersion, so it binds large fragments too weakly. A star marks what is adsorbed. Each fragment is alone in its cell on a clean face, where a film that grows is crowded and rough. Energies are electronic, with no zero-point energy unless they say so. The slab is Ru100, with its lowest 50 atoms held, in a cell of 1.59 nm² by 25 Å, with a dipole correction. Its k-mesh is 2×2 shifted for structures and 3×3 shifted for energies, which are extrapolated from a Gaussian smearing of 0.2 eV. Each energy had a search for lower electronic states. rev-vdW-DF2's also tested for a magnet, and the other methods have spin only where it found one. Wavenumbers are with the slab held still, so by the reduced mass the stretch of a bond to one of its atoms is too low, by up to about half where that atom is much the lighter. Reactants and products are each at their lowest found, and apart, from runs that aren't among those timed here. For a metal complex that any cycle doses, a whole silane, H2, O2, O3 and N2O, that is only among the forms in which it lands from the gas. Atoms count as bonded within 1.22 times the sum of their covalent radii plus 0.1 Å, and hollows of different stacking aren't told apart.", "search": "The learned potential PET-MAD began 18 scans and 40 guesses with the bonds half made, and refined the lowest, which it also tried at 24 other places. Another learned potential climbed from 32 copies of the lowest tops. DFT tried 3 of the lowest paths, and a lower one may exist. Moves between sites and conformers are taken to be faster than the step. One calculator jumped between all these structures, which is the likely cause of any warning on its trajectory's energy.", "known_errors": ["Against 15 barriers of small molecules on Ru, Rh, Ir and NiAl, derived from measurements (three are those of functionals that match molecular beams, one of them RPBE), the mean absolute error was 0.41 eV (46% of the mean size) in rev-vdW-DF2, 0.50 (55%) in r²SCAN+rVV10, 0.35 (39%) in optB88-vdW and 0.16 (18%) in RPBE. On average rev-vdW-DF2 put the 7 from the gas 0.56 eV (77%) too low, the 5 splittings on the surface 0.29 eV (31%) too low and the 3 recombinations 0.28 eV (22%) too high. In rev-vdW-DF2, 29 differences between them of over 0.2 eV (0.87 on average) were 58% off, and 86% had the right sign. So rev-vdW-DF2 missed our pass mark (0.2 eV and 25%, with differences under 50% off and 85% right in sign). RPBE met it. Trends between faces are barely tested. No measured case had a halogen, a precursor or a large ligand, or was on Mo or a silicide.", "In all 26 whole reactions that were checked against tabulated enthalpies (of metal halides, carbonyls and RuO₄), all four methods put the way from the gaseous precursor to the film too far uphill, by a mean 1.6 to 1.9 eV a molecule (47% to 57% of the mean size). Their spread doesn't show this error, and how it's shared among the steps is unknown.", "A random 162 steps were searched again on PET-MAD alone, about three times as hard and from another seed. In rev-vdW-DF2 its top was over 0.1 eV lower (about 14% of a typical barrier) in 24, and that much higher in 11. Only 10 of the lower ones were converged saddles that lead to the products, and those were at most 0.5 eV lower.", "As a test of the program alone, VASP made r²SCAN+rVV10 single points on the same structures for 1099 steps of smaller fragments without spin. Its barriers differed from our DFT code's by a mean 0.004 eV (0.6% of their mean size), and by at most 0.03."], "outcome": "The top is a saddle that was converged on DFT's forces, with a negative curvature along its mode. DFT relaxations from its two sides gave the structures before and after it. Those could stop at 0.05 eV/Å, so either may be a shelf and no true minimum.", "top_above_the_reactants_eV": {"rev-vdW-DF2": 0.27, "r²SCAN+rVV10": 0.33, "optB88-vdW": 0.27, "RPBE": 0.24, "range": "0.09 eV, 32% of their mean size (0.06 eV without RPBE)"}, "reaction_energy_eV": {"rev-vdW-DF2": -0.99, "r²SCAN+rVV10": -1.11, "optB88-vdW": -0.98, "RPBE": -1.23, "range": "0.25 eV, 23% of their mean size (0.13 eV without RPBE)", "signs": "agree"}, "rates": {"about": "By transition-state theory, at kT/h over the highest in free energy of the top and the two sides, with no tunnelling, diffusion or count of equivalent paths. Where two fragments meet, a constant is per site, and is to be multiplied by both coverages. The adsorbate's atoms vibrate harmonically on a rigid slab, with imaginary modes and those under 50 cm⁻¹ raised to that, which understates the entropy of what is loosely bound.", "°C": [200, 300, 400], "forward": {"rev-vdW-DF2_zero_point_change_to_the_top_eV": -0.01, "rev-vdW-DF2_prefactor_over_the_top_at_300_°C_per_s": "4.8e+12", "log10_rate_constant_per_s": {"rev-vdW-DF2": [9.9, 10.4, 10.7], "r²SCAN+rVV10": [9.2, 9.9, 10.3], "optB88-vdW": [10.0, 10.5, 10.8], "RPBE": [10.2, 10.7, 11.0], "range": [1.0, 0.8, 0.7], "range_without_RPBE": [0.8, 0.6, 0.5]}}, "backward": {"rev-vdW-DF2_zero_point_change_to_the_top_eV": -0.01, "rev-vdW-DF2_prefactor_over_the_top_at_300_°C_per_s": "2.3e+13", "log10_rate_constant_per_s": {"rev-vdW-DF2": [-0.1, 2.3, 4.0], "r²SCAN+rVV10": [-2.0, 0.7, 2.6], "optB88-vdW": [0.1, 2.5, 4.1], "RPBE": [-2.4, 0.4, 2.4], "range": [2.5, 2.1, 1.7], "range_without_RPBE": [2.1, 1.8, 1.5]}}}, "in_rev-vdW-DF2": {"apart": {"RuCl2(CO)3*": "Ru to 3 Ru; C to 1 Ru (×2); Cl to 2 Ru (×2)", "Al*": "Al to 3 Ru", "AlCl*": "Al to 3 Ru", "RuCl(CO)3*": "Ru to 3 Ru; C to 1 Ru (×2); C to 3 Ru; Cl to 1 Ru"}, "along_the_path": {"before": {"eV_against_the_top_on_the_structures_mesh": -0.13, "parting_Ru1–Cl8_Å": 2.71, "forming_Cl8–Al10_Å": 3.5, "bonded": "Ru to 3 Ru; C to 1 Ru (×2); Cl to 2 Ru (×2); Al to 3 Ru"}, "top": {"eV_against_the_top_on_the_structures_mesh": 0.0, "parting_Ru1–Cl8_Å": 3.37, "forming_Cl8–Al10_Å": 2.69, "bonded": "Ru to 3 Ru; C to 1 Ru (×2); Cl to 2 Ru; Cl to 3 Ru; Al to 3 Ru"}, "after": {"eV_against_the_top_on_the_structures_mesh": -0.18, "parting_Ru1–Cl8_Å": 3.81, "forming_Cl8–Al10_Å": 2.23, "bonded": "Ru to 3 Ru; C to 1 Ru (×2); Cl to 1 Ru; Cl to 3 Ru; Al to 3 Ru"}}, "at_the_top": {"bonds_to_the_slab_Å": {"Ru1–Ru(s)": [2.63, 2.75, 2.78], "C4–Ru(s)": [2.16], "C6–Ru(s)": [2.08], "Cl8–Ru(s)": [2.45, 2.77], "Cl9–Ru(s)": [2.47, 2.58, 2.78], "Al10–Ru(s)": [2.45, 2.48, 2.63]}, "own_bonds_Å": {"Ru1–C2": 1.93, "C2–O3": 1.15, "Ru1–C4": 1.95, "C4–O5": 1.19, "Ru1–C6": 1.99, "C6–O7": 1.19, "Ru1–Cl9": 2.65, "Cl8–Al10": 2.69}, "bader_charge_e": -0.19, "bader_charges_e": {"Ru1": 0.58, "C2": 0.93, "O3": -1.09, "C4": 0.73, "O5": -1.1, "C6": 0.73, "O7": -1.1, "Cl8": -0.57, "Cl9": -0.46, "Al10": 1.16}, "work_function_eV": {"clean": 5.29, "with_it": 5.43}, "d_band_centre_of_the_bonded_atoms_when_clean_eV": -1.46, "largest_move_of_a_slab_atom_Å": 0.1, "wavenumbers_cm-1": "110i 35 38 46 57 64 84 89 116 121 131 147 173 181 201 213 224 276 319 357 387 405 408 437 442 453 517 1730 1749 1991", "structure_Å": "Ru1 0.00 0.00 2.24; C2 0.10 -0.13 4.16; O3 0.18 -0.16 5.31; C4 1.40 1.35 2.22; O5 2.06 2.12 2.84; C6 -1.44 1.37 2.14; O7 -2.03 2.10 2.87; Cl8 1.91 -2.78 2.24; Cl9 -1.63 -2.09 2.06; Al10 1.38 -5.40 1.94; Ru(s) 1.35 1.04 0.08; Ru(s) -1.40 1.06 0.08; Ru(s) -0.04 -1.28 -0.07; Ru(s) 2.72 -1.34 0.02; Ru(s) 1.34 -3.61 0.01; Ru(s) -1.41 -3.65 0.01; Ru(s) -2.76 -1.33 0.00; Ru(s) -0.10 -6.04 0.04; Ru(s) 2.77 -6.04 0.02"}}, "notes": ["Whatever has over nine atoms other than H is in a wider cell than the rest. Each energy is taken against its own cell's clean slab."], "notes_on_the_results": {"doubts": ["RuCl(CO)3* has a ligand that touches its Ru only by another atom than the usual C, which is 2.65 Å away."]}, "run_times": ["a search for a fragment's poses with the learned potential PET-MAD (109 atoms): 1,861 s on 16 vCPUs (AMD EPYC).", "a search for a step's saddles with the learned potential PET-MAD (110 atoms): 1,600 s on 16 vCPUs (AMD EPYC).", "rev-vdW-DF2 search for a saddle and its ends in our DFT code, with the learned potential PET-MAD choosing the steps, 2 runs (110 atoms): 1,908 to 4,367 s each on 16 vCPUs (AMD EPYC, Intel Xeon).", "rev-vdW-DF2 relaxation of a slab in our DFT code (100 atoms): 82 s on 16 vCPUs (AMD EPYC).", "rev-vdW-DF2 single point on a slab in our DFT code, with a search for lower electronic states, 3 runs (100 to 110 atoms): 47 to 956 s each on 16 vCPUs (AMD EPYC).", "r²SCAN+rVV10 single point on a slab in our DFT code, with a search for lower electronic states, 2 runs (100 to 110 atoms): 266 to 312 s each on 16 vCPUs (AMD EPYC).", "optB88-vdW single point on a slab in our DFT code, with a search for lower electronic states, 2 runs (100 to 110 atoms): 78 to 129 s each on 16 vCPUs (AMD EPYC).", "RPBE single point on a slab in our DFT code, with a search for lower electronic states, 2 runs (100 to 110 atoms): 54 to 106 s each on 16 vCPUs (AMD EPYC).", "searches for saddles and their ends with a learned potential, and not DFT (110 atoms): 36 s on one shared H100.", "rev-vdW-DF2 force constants of an adsorbate by finite differences in our DFT code, 2 runs (110 atoms): 1,023 to 1,319 s each on 16 vCPUs (AMD EPYC)."]}